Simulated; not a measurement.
{"formula": "Ag2ZnSiTe4", "space_group": "I-4", "property": "dielectric response", "method": {"name": "r²SCAN perturbation theory for the field, and r²SCAN+rVV10 finite displacements for the vibrations, at 0 K", "program": "dft", "known_error": "In our tests against measurements, in r²SCAN, electronic permittivities over 5, in transition metals' compounds, were typically 16% too high (12 crystals), and static ones under 20 in those compounds were 13% off (10, mostly measured at room temperature)."}, "notes": ["In our tests on crystals that have gaps under 1.5 eV and no Pb or Bi, the electronic permittivity was up to 40% off.", "The indices and the reflectance, at normal incidence, hold well below the gap and above the vibrations, and the polarisability is by Clausius and Mossotti's relation. A single permittivity is a mean over directions, and the single index and the reflectance follow from the mean electronic permittivity. The principal indices are listed lowest first, and the birefringence is their spread.", "Tensors have x along a and y in the plane of a and b, and a Born tensor is that of the atom at its site's listed position, with a row for each direction of the field. An element's sites are numbered in the structure's order.", "The listed frequencies are harmonic, at Γ and transverse, with each degenerate set given once. Stability away from Γ wasn't calculated.", "The static permittivity is for a cell that keeps its shape, so it leaves out any part from a piezoelectric strain.", "The values leave out spin–orbit coupling.", "The remaining notes are on the crystal's structure and ground state.", "r²SCAN+rVV10 puts Cu's and Ag's filled d levels too high, so such a compound's gap is typically 0.6 to 1.1 eV too narrow, and can close.", "With spin–orbit coupling a gap in r²SCAN+rVV10 is usually too narrow, so it needn't be nearer the real one than the gap without."], "structure": {"cell": {"a": 6.303, "c": 11.82}, "sites": [["Ag", "2a", 0, 0, 0], ["Ag", "2c", 0, 0.5, 0.25], ["Zn", "2b", 0, 0, 0.5], ["Si", "2d", 0, 0.5, 0.75], ["Te", "8g", 0.2242, 0.2593, 0.627]], "relaxed_in": "r²SCAN+rVV10", "starting_structure": "a calculated one, made by putting other elements into a structure from the Materials Project or the Crystallography Open Database and relaxing it with the learned potential PET-OMat"}, "values": {"static_permittivity": 11.1, "electronic_permittivity": 9.26, "ionic_permittivity": 1.87, "refractive_index": 3.04, "principal_refractive_indices": [3.039, 3.046, 3.046], "birefringence": 0.007, "reflectance_below_the_gap": 0.255, "electronic_polarisability_Å3_per_formula_unit": 41.1, "static_permittivity_tensor": [[11.2, 0, 0], [0, 11.2, 0], [0, 0, 11.1]], "electronic_permittivity_tensor": [[9.28, 0, 0], [0, 9.28, 0], [0, 0, 9.23]], "born_charges_e": [{"site": "Ag1", "mean": 1.04, "tensor": [[1.08, -0.15, 0], [0.15, 1.08, 0], [0, 0, 0.98]]}, {"site": "Ag2", "mean": 1.12, "tensor": [[1.27, 0.06, 0], [-0.06, 1.27, 0], [0, 0, 0.8]]}, {"site": "Zn", "mean": 2.12, "tensor": [[2.06, -0.28, 0], [0.28, 2.06, 0], [0, 0, 2.24]]}, {"site": "Si", "mean": 2.4, "tensor": [[2.37, 0.14, 0], [-0.14, 2.37, 0], [0, 0, 2.45]]}, {"site": "Te", "mean": -1.67, "tensor": [[-1.52, 0.27, 0.09], [0.15, -1.87, -0.6], [0.05, -0.54, -1.62]]}], "infrared_active_frequencies_cm-1": [25, 50, 61, 71, 115, 131, 133, 140, 180, 180, 336, 338], "permittivity_that_each_adds": [0.03, 0.01, 0.0, 0.11, 0.37, 0.17, 0.11, 0.06, 0.38, 0.17, 0.32, 0.15], "other_optical_frequencies_cm-1": [125, 128, 151], "highest_polar_longitudinal_frequency_cm-1": 347}, "ground_state": {"method": "r²SCAN+rVV10", "program": "dft", "energy_above_hull_meV_per_atom": 1, "magnetic_order": "none"}, "notes_on_the_results": {"notes": ["Of the 1.87 that the ions add to the mean permittivity, 0.38 comes from the vibration at 180 cm⁻¹ (kinetic energy 60% Zn and 39% Te), 0.37 from that at 115 cm⁻¹ (56% Ag and 34% Te) and 0.32 from that at 336 cm⁻¹ (89% Si and 11% Te). The lowest vibration that adds 0.1 or more is at 71 cm⁻¹ (53% Te, 24% Ag and 18% Zn), and adds 0.11. The polar vibrations' mean frequency, weighted by what each adds and taken over inverse squares, is 143 cm⁻¹. That leaves out those under 71 cm⁻¹, which together add only 0.04.", "The lowest optical vibration's kinetic energy is 52% Ag and 43% Te, and the highest one's 89% Si and 10% Te."]}, "run_times": {"this_property": ["r²SCAN+rVV10 finite-difference Γ-point phonons with their ground state (8 atoms, 5×5×5 k-mesh): 7.2 min on 16 vCPUs (AMD EPYC).", "r²SCAN DFPT permittivity and Born charges with their ground state (8 atoms, 5×5×5 k-mesh, 6×6×6 k-mesh for the field's response in a reduced basis): 3.4 min on 16 vCPUs (Intel Xeon).", "Together these used 2.8 vCPU-hours."]}}